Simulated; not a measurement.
{"formula": "MoPd9Zn2", "space_group": "P4/mmm", "property": "plasma frequency and Fermi velocity", "method": {"name": "r²SCAN", "program": "The DFT code and BoltzTraP2 26.3.1", "known_error": "In our tests on 28 metals, its plasma frequencies missed the measured ones by 13% in the median and were mostly too high, most of all in the magnets Fe and FeSn, at 1.7 and 2.6 times the measured."}, "notes": ["BoltzTraP2 interpolated the bands from 1836 irreducible k-points. The sums over the Fermi surface are at 300 K, without spin–orbit coupling. The plasma frequency is Drude's, unscreened. All electrons are taken to have one mean free path λ, which isn't calculated. Correlations that make electrons heavier are left out."], "structure": {"cell": {"a": 3.877, "c": 11.692}, "sites": [["Mo", "1a", 0, 0, 0], ["Pd", "1c", 0.5, 0.5, 0], ["Pd", "2e", 0, 0.5, 0.5], ["Pd", "2h", 0.5, 0.5, 0.3312], ["Pd", "4i", 0, 0.5, 0.1632], ["Zn", "2g", 0, 0, 0.3397]], "relaxed_in": "r²SCAN", "starting_structure": "a calculated one from the Alexandria database"}, "values": {"plasma_frequency_eV": 3.19, "rms_fermi_velocity_1e5_m_per_s": 2.96, "resistivity_times_mean_free_path_1e-16_ohm_m2": 17.5, "lowest_plasma_frequency_eV": 2.0, "highest_plasma_frequency_eV": 3.64, "resistivity_times_mean_free_path_along_best_axis_1e-16_ohm_m2": 14.5, "resistivity_times_mean_free_path_along_worst_axis_1e-16_ohm_m2": 29.4}, "ground_state": {"method": "r²SCAN", "program": "dft", "energy_above_hull_meV_per_atom": 32, "magnetic_order": "none"}, "notes_on_the_results": {"notes": ["The plasma frequency is 3.64 eV in the ab plane and 2.00 along c, with a root mean square of 3.19. On their own k-mesh, these sums have 0.65 states per eV and atom at the Fermi level.", "The resistivity times λ is 14.5 × 10⁻¹⁶ Ω m² in the ab plane and 29.4 along c, with a harmonic mean of 17.5."]}, "run_times": {"this_property": ["r²SCAN single point with band energies (12 atoms, 256 k-points, bands at 56 k-points): 22 s on 4 vCPUs (AMD EPYC).", "r²SCAN single point with band energies, 10 runs (12 atoms, 256 k-points): from 12 s (bands at 126 k-points) to 46 s (bands at 320 k-points) on 16 vCPUs, summing to 4.1 min.", "BoltzTraP2, band interpolation and Boltzmann transport, 5 runs (12 atoms, 10 bands): from 3 s (56 irreducible k-points) to 27 s (1,836 irreducible k-points) on 4 vCPUs (AMD EPYC), summing to 46 s.", "Together these used 70 vCPU-minutes."]}}